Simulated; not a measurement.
{"formula": "Hf2AlN", "space_group": "R-3m", "property": "surface energy and work function", "of": {"face": "(1 0 -1 4)", "termination": "Hf, with AlN at 0.23 Å beneath it as cut"}, "method": {"name": "r²SCAN on a slab", "program": "dft", "known_error": "In our r²SCAN tests, work functions were 0.2 eV too low on average and up to 0.7 (37 faces of 16 crystals), and five elements' mean surface energies within 21% of measurement; compounds' are untested."}, "notes": ["The surface stress is rough: in our test on one face of a metal, it went from 0.8 to 1.9 N/m with the mesh and the thickness.", "The cut breaks 23.4 Hf–Hf (3.15 to 3.18 Å), 7.8 Al–Al (3.18 Å), 7.8 Hf–Al (2.95 Å) and 7.8 Hf–N (2.24 Å) bonds per nm², for the two new faces together.", "The slab is bare and stoichiometric. A learned potential (PET-OMat) chose its cut and starting positions, from which r²SCAN relaxed it. A reconstruction may have been missed, and no other thickness was tried.", "The values leave out spin–orbit coupling."], "caution": "The crystal's structure or ground state is in some doubt; see the notes after the results.", "structure": {"cell": {"a": 3.176, "c": 21.561}, "sites": [["Hf", "6c", 0, 0, 0.226], ["Al", "3a", 0, 0, 0], ["N", "3b", 0, 0, 0.5]], "relaxed_in": "r²SCAN", "starting_structure": "a calculated one from the Alexandria database", "slab": {"atoms": 24, "thickness_A": 14.7, "surface_cell": {"a": 3.18, "b": 8.07, "gamma": 90.0}}}, "values": {"surface_energy_J_per_m2": 1.49, "work_function_eV": 3.85, "tensile_surface_stress_averaged_over_directions_N_per_m": 3.7, "outer_atoms_move_out_from_slab_middle_A": {"Hf": -0.26}}, "ground_state": {"method": "r²SCAN", "program": "dft", "energy_above_hull_meV_per_atom": 104, "magnetic_order": "none"}, "notes_on_the_results": {"notes": ["The remaining notes are on the crystal's structure and ground state.", "Another structure of this formula, one built by analogy with a form of Ti₂AlN, in space group P6_3/mmc, lies 70 meV per atom below the crystal."]}, "run_times": {"this_property": ["The learned potential PET-OMat, first guess at the structure, which DFT may not use (4 atoms): 10 s on 4 vCPUs (AMD EPYC).", "The learned potential PET-OMat, screening and relaxations of candidate slabs, 3 runs (at most 112 atoms): from 21 s (1 face) to 2.1 min (13 faces) on 16 vCPUs, summing to 3.2 min.", "r²SCAN relaxation in a fixed cell, 3 runs (cell with vacuum): from 1.8 min (24 atoms, 60 k-points, 9 steps) to 2.7 min (24 atoms, 60 k-points, 6 steps) on 16 vCPUs (Intel Xeon), summing to 7.0 min.", "r²SCAN relaxation in a fixed cell (8 atoms, 144 k-points, cell with vacuum, 4 steps): 22 s on 4 vCPUs (Intel Xeon).", "r²SCAN single point, 4 runs: from 44 s (24 atoms, 126 k-points, cell with vacuum) to 2.4 min (24 atoms, 144 k-points, cell with vacuum) on 16 vCPUs (Intel Xeon), summing to 6.0 min.", "r²SCAN single point, 4 runs: from 26 s (8 atoms, 324 k-points, cell with vacuum) to 2.1 min (4 atoms, 3,456 k-points) on 4 vCPUs (Intel Xeon), summing to 5.7 min.", "Together these used 4.7 vCPU-hours.", "These runs were for 4 cuts of its faces together."]}}